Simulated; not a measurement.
{"formula": "PdS2", "space_group": "P-3m1", "property": "plasma frequency and Fermi velocity", "method": {"name": "r²SCAN+rVV10", "program": "The DFT code and BoltzTraP2 26.3.1", "known_error": "In our tests on 28 metals, its plasma frequencies missed the measured ones by 13% in the median and were mostly too high, most of all in the magnets Fe and FeSn, at 1.7 and 2.6 times the measured."}, "notes": ["BoltzTraP2 interpolated the bands from 1117 irreducible k-points. The sums over the Fermi surface are at 300 K, without spin–orbit coupling. The plasma frequency is Drude's, unscreened. All electrons are taken to have one mean free path λ, which isn't calculated. Correlations that make electrons heavier are left out."], "caution": "The crystal's structure or ground state is in some doubt; see the notes after the results.", "values": {"plasma_frequency_eV": 2.35, "rms_fermi_velocity_1e5_m_per_s": 3.6, "resistivity_times_mean_free_path_1e-16_ohm_m2": 34.0, "lowest_plasma_frequency_eV": 2.35, "highest_plasma_frequency_eV": 2.36, "resistivity_times_mean_free_path_along_best_axis_1e-16_ohm_m2": 32.6, "resistivity_times_mean_free_path_along_worst_axis_1e-16_ohm_m2": 34.8}, "structure": {"cell": {"a": 3.557, "c": 4.804}, "sites": [["Pd", "1a", 0, 0, 0], ["S", "2d", "1/3", "2/3", 0.2564]], "relaxed_in": "r²SCAN+rVV10", "starting_structure": "a calculated one from the Open Quantum Materials Database"}, "ground_state": {"method": "r²SCAN+rVV10", "program": "dft", "energy_above_hull_meV_per_atom": 93, "magnetic_order": "none"}, "notes_on_the_results": {"notes": ["The plasma frequency is 2.36 eV in the ab plane and 2.35 along c, with a root mean square of 2.35. On their own k-mesh, these sums have 0.29 states per eV and atom at the Fermi level.", "The resistivity times λ is 34.8 × 10⁻¹⁶ Ω m² in the ab plane and 32.6 along c, with a harmonic mean of 34.0.", "The remaining notes are on the crystal's structure and ground state.", "The crystal lies 93 meV per atom above another structure of this formula, a measured one (COD 2310589) in space group Pbca."]}, "run_times": {"this_property": ["r²SCAN+rVV10 single point with band energies, 4 runs (3 atoms, 972 k-points): from 10 s (bands at 182 k-points) to 13 s (bands at 320 k-points) on 4 vCPUs (Intel Xeon), summing to 49 s.", "r²SCAN+rVV10 single point with band energies (3 atoms, 972 k-points, bands at 1,117 k-points): 8 s on 16 vCPUs (Intel Xeon).", "BoltzTraP2, band interpolation and Boltzmann transport, 3 runs (3 atoms, 3 bands): from 5 s (182 irreducible k-points) to 12 s (1,117 irreducible k-points) on 4 vCPUs (AMD EPYC), summing to 22 s.", "Together these used 6.9 vCPU-minutes."]}}